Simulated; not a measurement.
{"formula": "FeIBr", "space_group": "P-1", "property": "magnetic ground state among collinear orders", "method": {"name": "r²SCAN+U+rVV10 (U = 2.5 eV on Fe)", "program": "dft", "known_error": "On oxides and halides with a U in our tests, it told rightly whether a magnet has a net moment or is an antiferromagnet in 158 of 184, missed measured ordered moments by 0.3 μB on average, and gave an order to 10 of 11 that really have none. Its competing phases and elements may have used any of our builds. Put on one zero, their energies agreed within 0.13 meV per atom in nine of ten, but about one magnetic run in fifty ended in another state."}, "notes": ["The moments are spins alone, and a site's is that within a sphere whose radius is about 0.4 of its atom's shortest bond.", "The values with spin–orbit coupling rest on a further run, with no atom moved and the spins started along c. All the others leave it out.", "In our tests on five chlorides and bromides, the gap in r²SCAN with a U was up to 1.5 eV too narrow.", "With a U, an order of the d orbitals can distort a crystal far more than it really does."], "caution": "Some of these results are doubtful; see the notes after them.", "values": {"magnetic_order": "antiferromagnetic", "kind_of_order_is_decided_in_this_method": true, "net_moment_μB_per_formula_unit": 0.0, "site_moments_μB": {"Fe": [3.54, -3.54]}, "with_spin_orbit": {"sizes_of_spin_moments_μB": {"Fe": 3.53}}, "without_it_on_the_same_k_points": {"sizes_of_spin_moments_μB": {"Fe": 3.54}}, "list_of_orders": [{"order": "the ground state's order (spins opposed in all of the Fe–Fe pairs at 3.36 Å, all at 4.10 Å, all at 5.08 Å, all at 5.15 Å and none at 5.18 Å)", "energy_meV_per_magnetic_atom": -24}, {"order": "spins opposed in all of the Fe–Fe pairs at 3.36 Å, all at 4.10 Å, all at 5.08 Å, none at 5.15 Å and all at 5.18 Å", "energy_meV_per_magnetic_atom": -24}, {"order": "spins opposed in all of the Fe–Fe pairs at 3.36 Å, all at 4.10 Å, none at 5.08 Å, all at 5.15 Å and none at 5.18 Å", "energy_meV_per_magnetic_atom": -23}, {"order": "spins opposed in all of the Fe–Fe pairs at 3.36 Å, all at 4.10 Å, none at 5.08 Å, none at 5.15 Å and all at 5.18 Å", "energy_meV_per_magnetic_atom": -23}, {"order": "parallel spins", "energy_meV_per_magnetic_atom": 0}]}, "structure": {"cell": {"a": 4.078, "b": 7.26, "c": 7.884, "alpha": 117.21, "beta": 103.59, "gamma": 91.53}, "sites": [["Fe", "2i", 0.0784, 0.2603, 0.1549], ["I", "2i", 0.1436, 0.9473, 0.2411], ["Br", "2i", 0.357, 0.5192, 0.7284]], "relaxed_in": "r²SCAN+U+rVV10 (U = 2.5 eV on Fe)", "starting_structure": "a calculated one from the Alexandria database"}, "ground_state": {"method": "r²SCAN+U+rVV10", "program": "dft", "energy_above_hull_meV_per_atom": 76}, "notes_on_the_results": {"notes": ["By their coarse meshes of k-points, the list's energies can be several meV off.", "The crystal's relaxation began in space group C2/m with 6 atoms in the primitive cell, and didn't keep that symmetry.", "Spins are opposed in all of the Fe–Fe pairs at 3.37 Å and in all at 4.08 Å. The spins form alternating (1 −2 0) layers, 2.7 Å apart.", "This is the lowest state found from 22 collinear starts. The list's distances and energies, per Fe, are from rougher runs with fewer k-points, on the structure relaxed from parallel spins. With the two compared states relaxed and with the full k-points, this state lies 25 meV per Fe below parallel spins. The list leaves out further states, from −15.8 up.", "The electrons with a U may settle in several states, and this is the lowest that a search found in this cell. The orbitals with a U have less symmetry than the starting structure, and the atoms were free to follow. A run that starts from free atoms' orbitals, with high parallel spins, ends instead in a metal. That lies 60 meV per atom above the lowest state that a search of the orbitals finds, with both on a starting guess that a learned potential had relaxed and DFT hadn't."]}}